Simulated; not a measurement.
{"step": "Al(CH3)ClF* → Al(CH3)F* + Cl*", "face": "Al₃Ta(110)", "about": "Part of a network of reactions for the thermal atomic layer deposition of Al3Ta on itself. The slab was cut from the crystal at rev-vdW-DF2's lattice (a = 3.846, c = 8.550 Å), and is 8.1 Å thick, with its lowest 57% of atoms held and Al outermost. In rev-vdW-DF2 it had the lowest surface energy of 23 endings of 9 low-index faces that aren't polar, each in its smallest cell, at chemical potentials midway between those of the film's equilibria with its two neighbouring solids. In rev-vdW-DF2's tests of this slab with Cl, CO and an adatom, a finer k-mesh than the energies' moved an energy of adsorption by up to 0.01 eV (0.7%), a wider cell (where the site was the same) by 0.01 eV (0.6%), and more held layers by 0.04 eV (2.3%), where the percentages are of those energies' mean size.", "method": "Plane-wave PAW DFT in our DFT code. rev-vdW-DF2 made the structures and vibrations, from starts that learned potentials proposed, and r²SCAN+rVV10, optB88-vdW and RPBE are single points on those structures. optB88-vdW is close kin to rev-vdW-DF2, so their agreement shows little, and RPBE has no dispersion, so it binds large fragments too weakly. A star marks what is adsorbed. Each fragment is alone in its cell on a clean face, where a film that grows is crowded and rough. Energies are electronic, with no zero-point energy unless they say so. The slab is Al66Ta18, with its lowest 48 atoms held, in a cell of 1.40 nm² by 25 Å, with a dipole correction. Its k-mesh is 2×2 shifted for structures and 3×3 for energies, which are extrapolated from a Gaussian smearing of 0.2 eV. Each energy had a search for lower electronic states. rev-vdW-DF2's also tested for a magnet, and the other methods have spin only where it found one. Wavenumbers are with the slab held still, so by the reduced mass the stretch of a bond to one of its atoms is too low, by up to about half where that atom is much the lighter. Reactants and products are each at their lowest found, and apart, from runs that aren't among those timed here. Free molecules and solids were relaxed in rev-vdW-DF2 too, in cells and meshes of their own, and each method has one cutoff for them and the slab. Atoms count as bonded within 1.22 times the sum of their covalent radii plus 0.1 Å, and hollows of different stacking aren't told apart.", "search": "The learned potential PET-MAD began 18 scans and 40 guesses with the bonds half made, and refined the lowest, which it also tried at 24 other places. Another learned potential climbed from 32 copies of the lowest tops. DFT tried 3 of the lowest paths, and a lower one may exist. Moves between sites and conformers are taken to be faster than the step. One calculator jumped between all these structures, which is the likely cause of any warning on its trajectory's energy.", "known_errors": ["Against 15 barriers of small molecules on Ru, Rh, Ir and NiAl, derived from measurements (three are those of functionals that match molecular beams, one of them RPBE), the mean absolute error was 0.41 eV (46% of the mean size) in rev-vdW-DF2, 0.50 (55%) in r²SCAN+rVV10, 0.35 (39%) in optB88-vdW and 0.16 (18%) in RPBE. On average rev-vdW-DF2 put the 7 from the gas 0.56 eV (77%) too low, the 5 splittings on the surface 0.29 eV (31%) too low and the 3 recombinations 0.28 eV (22%) too high. In rev-vdW-DF2, 29 differences between them of over 0.2 eV (0.87 on average) were 58% off, and 86% had the right sign. So rev-vdW-DF2 missed our pass mark (0.2 eV and 25%, with differences under 50% off and 85% right in sign). RPBE met it. Trends between faces are barely tested. No measured case had a halogen, a precursor or a large ligand, or was on Mo or a silicide.", "In all 26 whole reactions that were checked against tabulated enthalpies (of metal halides, carbonyls and RuO₄), all four methods put the way from the gaseous precursor to the film too far uphill, by a mean 1.6 to 1.9 eV a molecule (47% to 57% of the mean size). Their spread doesn't show this error, and how it's shared among the steps is unknown.", "A random 162 steps were searched again on PET-MAD alone, about three times as hard and from another seed. In rev-vdW-DF2 its top was over 0.1 eV lower (about 14% of a typical barrier) in 24, and that much higher in 11. Only 10 of the lower ones were converged saddles that lead to the products, and those were at most 0.5 eV lower.", "As a test of the program alone, VASP made r²SCAN+rVV10 single points on the same structures for 1099 steps of smaller fragments without spin. Its barriers differed from our DFT code's by a mean 0.004 eV (0.6% of their mean size), and by at most 0.03."], "outcome": "The top is a saddle that was converged on DFT's forces, with a negative curvature along its mode. DFT relaxations from its two sides gave the structures before and after it. Those could stop at 0.05 eV/Å, so either may be a shelf and no true minimum.", "top_above_the_reactants_eV": {"rev-vdW-DF2": 0.54, "r²SCAN+rVV10": 0.6, "optB88-vdW": 0.54, "RPBE": 0.53, "range": "0.07 eV, 13% of their mean size (0.06 eV without RPBE)"}, "top_above_the_free_molecule_eV": {"rev-vdW-DF2": -1.51, "r²SCAN+rVV10": -1.66, "optB88-vdW": -1.51, "RPBE": -0.76, "range": "0.90 eV, 66% of their mean size (0.15 eV without RPBE)", "signs": "agree"}, "reaction_energy_eV": {"rev-vdW-DF2": 0.5, "r²SCAN+rVV10": 0.57, "optB88-vdW": 0.52, "RPBE": 0.42, "range": "0.15 eV, 30% of their mean size (0.07 eV without RPBE)", "signs": "agree"}, "rates": {"about": "By transition-state theory, at kT/h over the highest in free energy of the top and the two sides, with no tunnelling, diffusion or count of equivalent paths. Where two fragments meet, a constant is per site, and is to be multiplied by both coverages. The adsorbate's atoms vibrate harmonically on a rigid slab, with imaginary modes and those under 50 cm⁻¹ raised to that, which understates the entropy of what is loosely bound.", "°C": [200, 300, 400], "forward": {"rev-vdW-DF2_zero_point_change_to_the_top_eV": 0.0, "rev-vdW-DF2_prefactor_over_the_top_at_300_°C_per_s": "2.0e+12", "log10_rate_constant_per_s": {"rev-vdW-DF2": [6.6, 7.6, 8.3], "r²SCAN+rVV10": [5.9, 7.1, 7.8], "optB88-vdW": [6.5, 7.5, 8.3], "RPBE": [6.7, 7.7, 8.4], "range": [0.8, 0.6, 0.6], "range_without_RPBE": [0.7, 0.5, 0.5]}}, "backward": {"rev-vdW-DF2_zero_point_change_to_the_top_eV": 0.01, "rev-vdW-DF2_prefactor_over_the_top_at_300_°C_per_s": "8.2e+11", "log10_rate_constant_per_s": {"rev-vdW-DF2": [11.5, 11.6, 11.6], "r²SCAN+rVV10": [11.6, 11.6, 11.7], "optB88-vdW": [11.6, 11.7, 11.7], "RPBE": [10.7, 10.9, 11.0], "range": [0.9, 0.8, 0.7], "range_without_RPBE": [0.1, 0.1, 0.1]}}, "from_the_gas": {"about": "Of an ideal gas that is trapped at every collision, and then either leaves or takes this step, on 15 sites a nm².", "collisions_per_site_and_s_at_10_Pa": [8200.0, 7500.0, 6900.0], "log10_chance_per_collision": {"rev-vdW-DF2": [0.0, 0.0, 0.0], "r²SCAN+rVV10": [0.0, 0.0, 0.0], "optB88-vdW": [0.0, 0.0, 0.0], "RPBE": [0.0, 0.0, -0.2], "range": [0.0, 0.0, 0.2], "range_without_RPBE": [0.0, 0.0, 0.0]}}}, "in_rev-vdW-DF2": {"apart": {"Al(CH3)ClF*": "Al to 4 Al and 1 Ta; Cl to 1 Al; F to 1 Al", "Al(CH3)F*": "Al to 4 Al and 1 Ta; F to 1 Al", "Cl*": "Cl to 2 Al"}, "along_the_path": {"before": {"eV_against_the_top_on_the_structures_mesh": -0.15, "parting_Al1–Cl6_Å": 2.35, "bonded": "Al to 3 Al and 1 Ta; Cl to 1 Al; F to 1 Al"}, "top": {"eV_against_the_top_on_the_structures_mesh": 0.0, "parting_Al1–Cl6_Å": 3.26, "bonded": "Al to 2 Al and 1 Ta; Cl to 1 Al; F to 1 Al"}, "after": {"eV_against_the_top_on_the_structures_mesh": -0.08, "parting_Al1–Cl6_Å": 3.7, "bonded": "Al to 3 Al and 1 Ta; Cl to 2 Al; F to 1 Al"}}, "at_the_top": {"bonds_to_the_slab_Å": {"Al1–Ta(s)": [2.72], "Al1–Al(s)": [2.78, 2.87], "Cl6–Al(s)": [2.26], "F7–Al(s)": [1.86]}, "own_bonds_Å": {"Al1–C2": 1.96, "C2–H3": 1.1, "C2–H4": 1.1, "C2–H5": 1.1, "Al1–F7": 1.89}, "bader_charge_e": -1.1, "bader_charges_e": {"Al1": 1.4, "C2": -0.71, "H3": -0.0, "H4": 0.01, "H5": 0.01, "Cl6": -0.83, "F7": -0.98}, "work_function_eV": {"clean": 4.01, "with_it": 4.33}, "d_band_centre_of_the_bonded_atoms_when_clean_eV": 0.47, "largest_move_of_a_slab_atom_Å": 0.15, "wavenumbers_cm-1": "39i 57 70 101 122 149 172 190 212 253 346 426 611 631 686 1176 1386 1394 2924 2996 3027", "structure_Å": "Al1 0.00 0.00 1.48; C2 -0.51 0.86 3.17; H3 -1.58 0.67 3.35; H4 0.05 0.41 4.00; H5 -0.33 1.94 3.20; Cl6 2.55 1.87 2.26; F7 -0.71 -1.71 1.85; Ta(s) 0.47 0.05 -1.20; Al(s) -0.91 2.25 -0.06; Al(s) -0.94 -2.20 0.07; Al(s) 1.88 2.22 0.14"}}, "notes": ["No barrier was sought between the gas and its adsorbed state."], "run_times": ["a search for a fragment's poses with the learned potential PET-MAD (91 atoms): 378 s on 16 vCPUs (AMD EPYC).", "a search for a step's saddles with the learned potential PET-MAD (91 atoms): 732 s on 16 vCPUs (AMD EPYC).", "rev-vdW-DF2 search for a saddle and its ends in our DFT code, with the learned potential PET-MAD choosing the steps, 2 runs (91 atoms): 428 to 1,425 s each on 16 vCPUs (AMD EPYC, Intel Xeon).", "rev-vdW-DF2 relaxation of a slab in our DFT code (84 atoms): 35 s on 16 vCPUs (AMD EPYC).", "rev-vdW-DF2 single point on a slab in our DFT code, with a search for lower electronic states, 3 runs (84 to 91 atoms): 18 to 240 s each on 16 vCPUs (AMD EPYC).", "r²SCAN+rVV10 single point on a slab in our DFT code, with a search for lower electronic states, 2 runs (84 to 91 atoms): 126 to 247 s each on 16 vCPUs (AMD EPYC, Intel Xeon).", "optB88-vdW single point on a slab in our DFT code, with a search for lower electronic states, 2 runs (84 to 91 atoms): 29 to 65 s each on 16 vCPUs (AMD EPYC).", "RPBE single point on a slab in our DFT code, with a search for lower electronic states, 2 runs (84 to 91 atoms): 28 to 50 s each on 16 vCPUs (AMD EPYC).", "searches for saddles and their ends with a learned potential, and not DFT (91 atoms): 44 s on one shared H100.", "rev-vdW-DF2 force constants of an adsorbate by finite differences in our DFT code, 2 runs (91 atoms): 348 to 406 s each on 16 vCPUs (AMD EPYC)."]}